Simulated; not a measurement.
{"formula": "ScCu8Zn4", "space_group": "I4/mmm", "property": "electric field gradients and quadrupole couplings", "method": {"name": "r²SCAN", "program": "dft", "known_error": "In our tests on 74 crystals, 83 quadrupole couplings of various elements lay typically 10% from the measured ones, and within 25% four times in five, though small ones can be far off."}, "notes": ["The gradients are for atoms at rest. Vzz is the tensor's principal value of largest size. A coupling is the size of eQVzz/h, for the isotope's tabulated quadrupole moment Q (Stone, IAEA, INDC(NDS)-0833, 2021). A site's number counts its element's sites in the structure's order."], "caution": "Some of these results are doubtful; see the notes after them.", "structure": {"cell": {"a": 8.429, "c": 4.802}, "sites": [["Sc", "2a", 0, 0, 0], ["Cu", "8i", 0.3551, 0, 0], ["Cu", "8j", 0.2849, 0.5, 0], ["Zn", "8f", 0.25, 0.25, 0.25]], "relaxed_in": "r²SCAN", "starting_structure": "a calculated one from the Alexandria database"}, "values": {"sites": {"Sc": {"Vzz_1e21_V_per_m2": 0.45, "asymmetry": 0.0, "isotope": "45Sc", "quadrupole_coupling_size_MHz": 2.39, "highest_NQR_line_MHz": 0.512}, "Cu1": {"Vzz_1e21_V_per_m2": -0.79, "asymmetry": 0.25, "Vzz_axis": "at right angles to c", "isotope": "63Cu", "quadrupole_coupling_size_MHz": 4.2, "highest_NQR_line_MHz": 2.12}, "Cu2": {"Vzz_1e21_V_per_m2": -2.11, "asymmetry": 0.55, "Vzz_axis": "at right angles to c", "isotope": "63Cu", "quadrupole_coupling_size_MHz": 11.2, "highest_NQR_line_MHz": 5.89}, "Zn": {"Vzz_1e21_V_per_m2": -2.79, "asymmetry": 0.26, "isotope": "67Zn", "quadrupole_coupling_size_MHz": 8.22, "highest_NQR_line_MHz": 2.43}}}, "ground_state": {"method": "r²SCAN", "program": "dft", "energy_above_hull_meV_per_atom": 55, "magnetic_order": "none"}, "notes_on_the_results": {"notes": ["At Cu2, a coarser mesh of k-points changes the gradient by 5%.", "By Löwdin's projections, Cu1's d orbitals hold 9.81 electrons, and dxy + dx²−y² − (dxz + dyz)/2 − dz² is 0.00, with z along the axis of Vzz; Cu2's d orbitals hold 9.80 electrons, and dxy + dx²−y² − (dxz + dyz)/2 − dz² is +0.01, with z along the axis of Vzz. These counts move charge from anions to cations, so they compare only between sites with like neighbours, and to about 0.03 electron. A positive imbalance makes Vzz more positive, but uneven p orbitals, which aren't counted, often outweigh it.", "At Sc and Zn, a coarser mesh of k-points may change the gradient by up to a quarter, or by 0.04 × 10²¹ V/m² where it is small."]}, "run_times": {"this_property": ["r²SCAN single point with electric field gradients (13 atoms, 1,215 k-points): 11 s on 16 vCPUs (AMD EPYC).", "r²SCAN single point with electric field gradients (13 atoms, 500 k-points): 49 s on 4 vCPUs (Intel Xeon).", "r²SCAN single point (13 atoms, 500 k-points): 76 s on 4 vCPUs (Intel Xeon).", "Together these used 11 vCPU-minutes."]}}